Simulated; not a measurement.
{"formula": "MgMo2O7", "space_group": "P2_1/c", "property": "surface energy and band edges", "of": {"face": "(1 0 0)", "termination": "O, with O at 1.03 Å and Mo at 1.49 Å beneath it as cut"}, "method": {"name": "r²SCAN on a slab, with HSE06 for the band edges that are marked so", "program": "dft", "known_error": "In our tests on ten faces, ionisation energies were on average 0.4 eV off in HSE06 and 0.8 in r²SCAN, and up to 1.1 and 1.7 too low (MgO), and seven faces' affinities 0.3 and 0.4 eV off on average, and up to 0.9 and 1.2; the surface energy is untested."}, "notes": ["The band edges are the crystal's own, and leave out the face's states in the gap.", "The cut parts a slightly buckled plane of atoms, and a face that ends in the whole plane can have very different values.", "The cut breaks 4.7 Mo–O (1.89 Å) bonds per nm², for the two new faces together.", "The slab is bare and stoichiometric. A learned potential (PET-OMat) chose its cut and starting positions, from which r²SCAN relaxed it, with its middle held. A reconstruction may have been missed.", "The remaining notes are on the crystal's structure and ground state.", "In a wide-gap oxide of Ti, V, Nb, Ta, Mo or W, the gap in r²SCAN is typically 0 to 15% below the measured edge of absorption, by our tests."], "caution": "Some of these results are doubtful; see the notes after them.", "values": {"surface_energy_J_per_m2": 0.49, "ionisation_energy_eV": 9.63, "electron_affinity_eV": 5.58, "ionisation_energy_hse06_eV": 10.43, "electron_affinity_hse06_eV": 5.32, "gap_at_face_eV": 3.67, "filled_surface_states_above_valence_top_eV": 0.38, "tensile_surface_stress_averaged_over_directions_N_per_m": -0.4, "outer_atoms_move_out_from_slab_middle_A": {"O": -0.25}}, "structure": {"cell": {"a": 8.139, "b": 5.708, "c": 15.038, "beta": 114.98}, "sites": [["Mg", "4e", 0.0145, 0.1271, 0.41], ["Mo", "4e", 0.2469, 0.626, 0.3633], ["Mo", "4e", 0.2914, 0.1341, 0.1276], ["O", "4e", 0.1102, 0.6133, 0.2388], ["O", "4e", 0.1392, 0.1341, 0.5651], ["O", "4e", 0.1767, 0.6301, 0.5966], ["O", "4e", 0.1945, 0.1088, 0.9216], ["O", "4e", 0.1975, 0.6194, 0.909], ["O", "4e", 0.3533, 0.1754, 0.2495], ["O", "4e", 0.4929, 0.6273, 0.3907]], "relaxed_in": "r²SCAN", "starting_structure": "a measured one from the Crystallography Open Database", "slab": {"atoms": 120, "thickness_A": 22.1, "surface_cell": {"a": 5.71, "b": 15.04, "gamma": 90.0}}}, "ground_state": {"method": "r²SCAN", "program": "dft", "energy_above_hull_meV_per_atom": 6, "magnetic_order": "none"}, "notes_on_the_results": {"notes": ["Relaxing forms new Mo–O bonds of 1.90 Å in place of severed ones.", "It moves O atoms by up to 2.0 Å, so the values are of a face that has rearranged, and may no longer end as it was cut."]}, "run_times": {"this_property": ["The learned potential PET-OMat, first guess at the structure, which DFT may not use (40 atoms): 11 s on 4 vCPUs (AMD EPYC).", "The learned potential PET-OMat, screening and relaxations of candidate slabs, 4 runs: from 3.2 min (at most 128 atoms, 1 face) to 19 min (at most 128 atoms, 12 faces) on 16 vCPUs (AMD EPYC), summing to 37 min.", "r²SCAN relaxation in a fixed cell, 8 runs (cell with vacuum): from 22 s (40 atoms, 6 k-points, 9 steps) to 4.2 min (200 atoms, 4 k-points, 8 steps) on 16 vCPUs (AMD EPYC), summing to 11 min.", "r²SCAN single point, 14 runs: from 7 s (40 atoms, 6 k-points, cell with vacuum) to 2.3 min (200 atoms, 6 k-points, cell with vacuum) on 16 vCPUs (AMD EPYC), summing to 8.5 min.", "r²SCAN single point (40 atoms, 6 k-points, cell with vacuum): 38 s on 4 vCPUs (AMD EPYC).", "r²SCAN single point with band energies, 4 runs (cell with vacuum): from 57 s (80 atoms, 12 k-points, bands at 29 k-points) to 4.5 min (200 atoms, 6 k-points, bands at 14 k-points) on 16 vCPUs (AMD EPYC), summing to 8.7 min.", "r²SCAN single point with band energies, 2 runs (40 atoms, 12 k-points, bands at 1 k-point): 18 to 19 s each on 4 vCPUs (AMD EPYC).", "HSE06 single point with band energies (40 atoms, 12 k-points, bands at 4 k-points): 55 s on 16 vCPUs (AMD EPYC).", "HSE06 single point, 2 runs (40 atoms, 6 k-points, cell with vacuum): 5.6 to 12 min each on 16 vCPUs (AMD EPYC).", "HSE06 single point, 2 runs (cell with vacuum): 13 min (80 atoms, 3 k-points) and 56 min (120 atoms, 2 k-points) on 32 vCPUs.", "Together these used 59 vCPU-hours.", "These runs were for 4 cuts of its faces together."]}}